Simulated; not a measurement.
{"formula": "C18H36I20N4", "space_group": "P-1", "property": "band gap", "method": {"name": "HSE06, without phonons or spin–orbit coupling, but for the values that name the coupling", "program": "dft", "known_error": "In our tests on 150 semiconductors to which it gave 1 to 4 eV, HSE06 missed the measured gap by 0.3 eV on average, and was up to about 1 eV too narrow in ionic ones."}, "notes": ["The change that spin–orbit coupling makes to the gap is from HSE06 made self-consistent with it.", "HSE06's band edges weren't searched for again with the coupling, so its gap with that may really be narrower.", "In our tests on 16 gaps under 4 eV, HSE06 with the coupling was 0.2 eV narrower than measured on average, and it can be 1 eV narrower in an ionic crystal.", "Coordinates of k are in the reciprocal axes of the conventional cell."], "caution": "The crystal's structure or ground state is in some doubt; see the notes after the results.", "values": {"band_gap_eV": 1.68, "gap_type": "direct", "valence_top_at": "zone-boundary point k = (0.5, 0.5, −0.5)", "conduction_bottom_at": "zone-boundary point k = (0.5, 0.5, −0.5)", "least_direct_gap_eV": 1.68, "band_gap_with_spin_orbit_eV": 1.53, "least_direct_gap_with_spin_orbit_eV": 1.53}, "structure": {"cell": {"a": 9.165, "b": 9.553, "c": 15.173, "alpha": 92.19, "beta": 94.53, "gamma": 90.99}, "sites": [["C", "2i", 0.0445, 0.1028, 0.1129], ["C", "2i", 0.0708, 0.0248, 0.0259], ["C", "2i", 0.0714, 0.1454, 0.3075], ["C", "2i", 0.0893, 0.2125, 0.4019], ["C", "2i", 0.1683, 0.3569, 0.2452], ["C", "2i", 0.1629, 0.4264, 0.3384], ["C", "2i", 0.1909, 0.1257, 0.1652], ["C", "2i", 0.3367, 0.1809, 0.3035], ["C", "2i", 0.346, 0.2657, 0.3918], ["H", "2i", -0.0134, 0.258, 0.4194], ["H", "2i", -0.0101, 0.2015, 0.0994], ["H", "2i", 0.0332, 0.8286, 0.7265], ["H", "2i", 0.0284, 0.9608, 0.8505], ["H", "2i", 0.0536, 0.4638, 0.3486], ["H", "2i", 0.0668, 0.3707, 0.2042], ["H", "2i", 0.0819, 0.0319, 0.3074], ["H", "2i", 0.1227, 0.1357, 0.4504], ["H", "2i", 0.1326, 0.0933, 0.9853], ["H", "2i", 0.1397, 0.9341, 0.0397], ["H", "2i", 0.2404, 0.0249, 0.179], ["H", "2i", 0.24, 0.5148, 0.3476], ["H", "2i", 0.2602, 0.3962, 0.2109], ["H", "2i", 0.2663, 0.1862, 0.1284], ["H", "2i", 0.3456, 0.0687, 0.3129], ["H", "2i", 0.3783, 0.1991, 0.4465], ["H", "2i", 0.42, 0.2141, 0.2607], ["H", "2i", 0.4255, 0.3522, 0.3923], ["N", "2i", 0.1896, 0.2021, 0.2544], ["N", "2i", 0.202, 0.3247, 0.4063], ["I", "2i", 0.046, 0.7456, 0.2192], ["I", "2i", 0.1421, 0.5408, 0.9866], ["I", "2i", 0.2309, 0.448, 0.5547], ["I", "2i", 0.2795, 0.5945, 0.7187], ["I", "2i", 0.2815, 0.0132, 0.6171], ["I", "2i", 0.2969, 0.8578, 0.459], ["I", "2i", 0.2882, 0.2008, 0.7979], ["I", "2i", 0.3533, 0.7301, 0.2312], ["I", "2i", 0.383, 0.9275, 0.8831], ["I", "2i", 0.4857, 0.6754, 0.9581]], "relaxed_in": "r²SCAN+rVV10", "starting_structure": "a measured one from the Crystallography Open Database"}, "ground_state": {"method": "r²SCAN+rVV10", "program": "dft", "energy_above_hull_meV_per_atom": 119, "band_gap_eV": 1.07, "band_gap_with_spin_orbit_eV": 0.95, "magnetic_order": "none"}, "notes_on_the_results": {"notes": ["The conduction bands are as low at the zone-boundary point k = (0.5, 0, −0.5), to within 0.01 eV.", "The remaining notes are on the crystal's structure and ground state.", "The ground state's band edges weren't searched for again with spin–orbit coupling, so its gap with that may be too wide."]}, "run_times": {"this_property": ["HSE06 single point with band energies, 2 runs (78 atoms, 4 k-points): 72 s (bands at 2 k-points) and 3.5 min (bands at 8 k-points) on 32 vCPUs (Intel Xeon).", "HSE06+SOC single point with band energies (78 atoms, 4 k-points, bands at 2 k-points): 7.0 min on 32 vCPUs (Intel Xeon).", "Together these used 6.2 vCPU-hours."]}}